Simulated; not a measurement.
{"formula": "LuBiO4", "space_group": "P2/c", "property": "spin–orbit splittings at the band edges", "method": {"name": "r²SCAN with spin–orbit coupling", "program": "dft", "known_error": "In our tests on 11 semiconductors with no atom heavier than tellurium, r²SCAN's split-off energies were typically 5% under the measured ones (in Carrier and Wei, arXiv:cond-mat/0403409), while its gaps are usually too narrow, and its spin splittings have had only one test against measurement (Sakano et al., arXiv:1205.3005)."}, "notes": ["The bands, and so the gap, were made self-consistent with spin–orbit coupling, with no atom moved.", "The crystal has an inversion, which with time reversal keeps every level twofold, so no band's spins are split.", "r²SCAN puts lutetium's filled 4f level too high, so it may form the valence top here or mix into it, where a real crystal's doesn't.", "Coordinates of k are in the reciprocal axes of the conventional cell.", "The remaining notes are on the crystal's structure and ground state.", "The ground state's two gaps alone don't show whether spin–orbit coupling has inverted the bands."], "structure": {"cell": {"a": 5.184, "b": 5.416, "c": 5.404, "beta": 92.51}, "sites": [["Lu", "2e", 0, 0.2408, 0.25], ["Bi", "2f", 0.5, 0.7309, 0.25], ["O", "4g", 0.2423, 0.0505, 0.5581], ["O", "4g", 0.2464, 0.4541, -0.0332]], "relaxed_in": "r²SCAN", "starting_structure": "a calculated one, made by putting other elements into a structure from the Materials Project or the Crystallography Open Database and relaxing it with the learned potential PET-OMat"}, "values": {"r²SCAN_gap_without_the_coupling_eV": 0.97, "r²SCAN_gap_with_the_coupling_eV": 0.94, "valence_top_at": "near k = (0.04, 0.09, 0.1)", "conduction_bottom_at": "Γ", "valence_spin_splitting_meV": 0, "valence_spin_splitting_coefficient_α_eV_Å": 0, "conduction_spin_splitting_meV": 0, "conduction_spin_splitting_coefficient_α_eV_Å": 0}, "ground_state": {"method": "r²SCAN", "program": "dft", "energy_above_hull_meV_per_atom": 0, "magnetic_order": "none"}, "notes_on_the_results": {"notes": ["Without the coupling, neither edge is a threefold level that lies clear of the other bands, so no split-off energy is given.", "The remaining notes are on the crystal's structure and ground state.", "At its size, the gap in r²SCAN is typically 20 to 40% too narrow, by our tests, and can be under half the real one."]}, "run_times": {"this_property": ["r²SCAN+SOC single point with band energies (12 atoms, 96 k-points, with a search for the band edges over many further k-points): 3.3 min on 16 vCPUs (AMD EPYC)."]}}